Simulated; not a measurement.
{"step": "RuO(Cp)* → Ru(Cp)* + O*", "abbreviations": {"Cp": "cyclopentadienyl, C5H5"}, "face": "Ru(10-15)", "about": "Part of a network of reactions for the thermal atomic layer deposition of Ru on itself. The slab was cut from the crystal at rev-vdW-DF2's lattice (a = 2.711, c = 4.276 Å), and is 7.2 Å thick, with its lowest 50% of atoms held. It has narrow (0001) terraces, between steps of both close-packed sorts. In rev-vdW-DF2's tests of this slab with Cl, CO and an adatom, a finer k-mesh than the energies' moved an energy of adsorption by up to 0.01 eV (0.6%), a wider cell (where the site was the same) by 0.01 eV (0.6%), and more held layers by 0.13 eV (7.0%), where the percentages are of those energies' mean size.", "method": "Plane-wave PAW DFT in our DFT code. rev-vdW-DF2 made the structures and vibrations, from starts that learned potentials proposed, and r²SCAN+rVV10, optB88-vdW and RPBE are single points on those structures. optB88-vdW is close kin to rev-vdW-DF2, so their agreement shows little, and RPBE has no dispersion, so it binds large fragments too weakly. A star marks what is adsorbed. Each fragment is alone in its cell on a clean face, where a film that grows is crowded and rough. Energies are electronic, with no zero-point energy unless they say so. The slab is Ru80, with its lowest 40 atoms held, in a cell of 1.35 nm² by 25 Å, with a dipole correction. Its k-mesh is 2×2 shifted for structures and 3×3 for energies, which are extrapolated from a Gaussian smearing of 0.2 eV. Each energy had a search for lower electronic states. rev-vdW-DF2's also tested for a magnet, and the other methods have spin only where it found one. Wavenumbers are with the slab held still, so by the reduced mass the stretch of a bond to one of its atoms is too low, by up to about half where that atom is much the lighter. Reactants and products are each at their lowest found, and apart, from runs that aren't among those timed here. Atoms count as bonded within 1.22 times the sum of their covalent radii plus 0.1 Å, and hollows of different stacking aren't told apart.", "search": "The learned potential PET-MAD began 18 scans and 40 guesses with the bonds half made, and refined the lowest, which it also tried at 24 other places. Another learned potential climbed from 32 copies of the lowest tops. DFT tried 3 of the lowest paths, and a lower one may exist. Moves between sites and conformers are taken to be faster than the step. One calculator jumped between all these structures, which is the likely cause of any warning on its trajectory's energy.", "known_errors": ["Against 15 barriers of small molecules on Ru, Rh, Ir and NiAl, derived from measurements (three are those of functionals that match molecular beams, one of them RPBE), the mean absolute error was 0.41 eV (46% of the mean size) in rev-vdW-DF2, 0.50 (55%) in r²SCAN+rVV10, 0.35 (39%) in optB88-vdW and 0.16 (18%) in RPBE. On average rev-vdW-DF2 put the 7 from the gas 0.56 eV (77%) too low, the 5 splittings on the surface 0.29 eV (31%) too low and the 3 recombinations 0.28 eV (22%) too high. In rev-vdW-DF2, 29 differences between them of over 0.2 eV (0.87 on average) were 58% off, and 86% had the right sign. So rev-vdW-DF2 missed our pass mark (0.2 eV and 25%, with differences under 50% off and 85% right in sign). RPBE met it. Trends between faces are barely tested. No measured case had a halogen, a precursor or a large ligand, or was on Mo or a silicide.", "In all 26 whole reactions that were checked against tabulated enthalpies (of metal halides, carbonyls and RuO₄), all four methods put the way from the gaseous precursor to the film too far uphill, by a mean 1.6 to 1.9 eV a molecule (47% to 57% of the mean size). Their spread doesn't show this error, and how it's shared among the steps is unknown.", "A random 162 steps were searched again on PET-MAD alone, about three times as hard and from another seed. In rev-vdW-DF2 its top was over 0.1 eV lower (about 14% of a typical barrier) in 24, and that much higher in 11. Only 10 of the lower ones were converged saddles that lead to the products, and those were at most 0.5 eV lower.", "As a test of the program alone, VASP made r²SCAN+rVV10 single points on the same structures for 1099 steps of smaller fragments without spin. Its barriers differed from our DFT code's by a mean 0.004 eV (0.6% of their mean size), and by at most 0.03."], "outcome": "The top is a saddle that was converged on DFT's forces, with a negative curvature along its mode. DFT relaxations from its two sides gave the structures before and after it. Those could stop at 0.05 eV/Å, so either may be a shelf and no true minimum.", "top_above_the_reactants_eV": {"rev-vdW-DF2": 0.12, "r²SCAN+rVV10": 0.14, "optB88-vdW": 0.12, "RPBE": 0.2, "range": "0.08 eV, 55% of their mean size (0.02 eV without RPBE)"}, "reaction_energy_eV": {"rev-vdW-DF2": -0.75, "r²SCAN+rVV10": -0.8, "optB88-vdW": -0.74, "RPBE": -0.8, "range": "0.06 eV, 8% of their mean size (0.06 eV without RPBE)", "signs": "agree"}, "rates": {"about": "By transition-state theory, at kT/h over the highest in free energy of the top and the two sides, with no tunnelling, diffusion or count of equivalent paths. Where two fragments meet, a constant is per site, and is to be multiplied by both coverages. The adsorbate's atoms vibrate harmonically on a rigid slab, with imaginary modes and those under 50 cm⁻¹ raised to that, which understates the entropy of what is loosely bound.", "°C": [200, 300, 400], "forward": {"rev-vdW-DF2_zero_point_change_to_the_top_eV": -0.03, "rev-vdW-DF2_prefactor_over_the_top_at_300_°C_per_s": "4.0e+12", "log10_rate_constant_per_s": {"rev-vdW-DF2": [11.6, 11.8, 11.9], "r²SCAN+rVV10": [11.4, 11.6, 11.8], "optB88-vdW": [11.6, 11.8, 11.9], "RPBE": [10.8, 11.1, 11.4], "range": [0.8, 0.7, 0.5], "range_without_RPBE": [0.2, 0.2, 0.1]}}, "backward": {"rev-vdW-DF2_zero_point_change_to_the_top_eV": -0.02, "rev-vdW-DF2_prefactor_over_the_top_at_300_°C_per_s": "5.1e+12", "log10_rate_constant_per_s": {"rev-vdW-DF2": [3.6, 5.2, 6.3], "r²SCAN+rVV10": [2.9, 4.6, 5.8], "optB88-vdW": [3.7, 5.3, 6.4], "RPBE": [2.3, 4.1, 5.4], "range": [1.4, 1.2, 1.0], "range_without_RPBE": [0.8, 0.7, 0.6]}}}, "in_rev-vdW-DF2": {"apart": {"RuO(Cp)*": "Ru to 5 Ru; C to 1 Ru (×4); O to 1 Ru", "Ru(Cp)*": "Ru to 5 Ru; C to 1 Ru (×4)", "O*": "O to 2 Ru"}, "along_the_path": {"before": {"eV_against_the_top_on_the_structures_mesh": 0.0, "parting_Ru1–O12_Å": 2.13, "bonded": "Ru to 5 Ru; C to 1 Ru (×4); O to 2 Ru"}, "top": {"eV_against_the_top_on_the_structures_mesh": 0.0, "parting_Ru1–O12_Å": 2.25, "bonded": "Ru to 5 Ru; C to 1 Ru (×4); O to 2 Ru"}, "after": {"eV_against_the_top_on_the_structures_mesh": -0.14, "parting_Ru1–O12_Å": 2.92, "bonded": "Ru to 5 Ru; C to 1 Ru (×4); O to 3 Ru"}}, "at_the_top": {"bonds_to_the_slab_Å": {"Ru1–Ru(s)": [2.49, 2.52, 2.55, 2.66, 2.69], "C4–Ru(s)": [2.33], "C6–Ru(s)": [2.25], "C8–Ru(s)": [2.22], "C10–Ru(s)": [2.4], "O12–Ru(s)": [2.0, 2.1]}, "own_bonds_Å": {"Ru1–C2": 2.12, "C2–C4": 1.46, "C4–C6": 1.43, "C6–C8": 1.48, "C2–C10": 1.46, "C8–C10": 1.44, "Ru1–O12": 2.25}, "bader_charge_e": -0.87, "bader_charges_e": {"Ru1": 0.35, "C2": -0.15, "C4": -0.12, "C6": -0.12, "C8": -0.13, "C10": -0.13, "O12": -0.89}, "work_function_eV": {"clean": 4.87, "with_it": 4.39}, "d_band_centre_of_the_bonded_atoms_when_clean_eV": -1.46, "largest_move_of_a_slab_atom_Å": 0.13, "wavenumbers_cm-1": "9i 94 100 111 166 180 191 270 273 290 385 479 582 612 735 741 752 764 772 857 859 930 943 993 1021 1031 1223 1273 1283 1342 1354 3062 3092 3100 3110 3116", "structure_Å": "Ru1 0.00 0.00 0.54; C2 0.86 0.21 2.47; H3 0.01 0.21 3.16; C4 1.69 1.39 2.21; H5 1.40 2.39 2.53; C6 3.02 0.97 1.91; H7 3.91 1.59 2.06; C8 3.05 -0.50 1.92; H9 3.95 -1.08 2.15; C10 1.71 -0.95 2.24; H11 1.46 -1.96 2.57; O12 -2.01 0.96 0.82; Ru(s) -0.10 1.34 -1.55; Ru(s) 0.18 -1.51 -1.50; Ru(s) -2.17 -0.35 -0.70; Ru(s) 2.11 1.50 -0.08; Ru(s) 2.34 -1.17 -0.07; Ru(s) -2.43 2.35 -0.70"}}, "notes_on_the_results": {"doubts": ["RuO(Cp)* has a ring that lies on the slab, and holds its Ru by only one carbon, so it's well on the way to splitting.", "Ru(Cp)* has a ring that lies on the slab, and holds its Ru by only one carbon, so it's well on the way to splitting."]}, "run_times": ["a search for a fragment's poses with the learned potential PET-MAD (92 atoms): 1,538 s on 16 vCPUs (Intel Xeon).", "a search for a step's saddles with the learned potential PET-MAD (92 atoms): 888 s on 16 vCPUs (Intel Xeon).", "rev-vdW-DF2 search for a saddle and its ends in our DFT code, with the learned potential PET-MAD choosing the steps, 2 runs (92 atoms): 747 to 889 s each on 16 vCPUs (AMD EPYC, Intel Xeon).", "rev-vdW-DF2 relaxation of a slab in our DFT code (80 atoms): 45 s on 16 vCPUs (AMD EPYC).", "rev-vdW-DF2 single point on a slab in our DFT code, with a search for lower electronic states, 3 runs (80 to 92 atoms): 31 to 3,887 s each on 16 vCPUs (AMD EPYC, Intel Xeon).", "r²SCAN+rVV10 single point on a slab in our DFT code, with a search for lower electronic states, 2 runs (80 to 92 atoms): 170 to 269 s each on 16 vCPUs (AMD EPYC).", "optB88-vdW single point on a slab in our DFT code, with a search for lower electronic states, 2 runs (80 to 92 atoms): 45 to 212 s each on 16 vCPUs (AMD EPYC, Intel Xeon).", "RPBE single point on a slab in our DFT code, with a search for lower electronic states, 2 runs (80 to 92 atoms): 39 to 75 s each on 16 vCPUs (AMD EPYC).", "searches for saddles and their ends with a learned potential, and not DFT (92 atoms): 29 s on one shared H100.", "rev-vdW-DF2 force constants of an adsorbate by finite differences in our DFT code, 2 runs (92 atoms): 927 to 981 s each on 16 vCPUs (AMD EPYC)."]}